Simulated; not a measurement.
{"formula": "La3Ge2Cl", "space_group": "Immm", "property": "relaxed structure and formation energy", "method": {"name": "r²SCAN", "program": "dft", "known_error": "On alloys and other crystals with few anions or none in our tests, it missed measured formation enthalpies by 0.05 eV per atom and volumes by 1.5% on average. Its competing phases and elements may have used any of our builds. Put on one zero, their energies agreed within 0.13 meV per atom in nine of ten, but about one magnetic run in fifty ended in another state."}, "notes": ["A learned potential took the relaxation's first steps, and DFT finished it. No distortion of lower symmetry was looked for, except any that an order of spins or orbitals brings, so the crystal may be unstable against one.", "The hull is built from a list of measured and predicted phases of these elements, in the same method. Most of those were relaxed by a learned potential and then loosely by DFT, which in a few left the potential's cell as it was.", "The states at the Fermi level are averaged over about 0.1 eV.", "A label such as La1 counts that element's sites, in the structure's order.", "The formation energy is relative to double hcp La, diamond Ge and Cl₂ molecules.", "Our list of phases has no other structure of this formula, so none was compared."], "structure": {"cell": {"a": 4.399, "b": 6.14, "c": 13.204}, "sites": [["La", "2a", 0, 0, 0], ["La", "4i", 0, 0, 0.3242], ["Ge", "4j", 0.5, 0, 0.1624], ["Cl", "2d", 0.5, 0, 0.5]], "relaxed_in": "r²SCAN", "before_relaxation": {"source": "a calculated one from the Alexandria database", "space_group": "Immm", "cell": {"a": 4.381, "b": 6.135, "c": 13.197}, "sites": [["La", "2a", 0, 0, 0], ["La", "4i", 0, 0, 0.3257], ["Ge", "4j", 0.5, 0, 0.1627], ["Cl", "2d", 0.5, 0, 0.5]]}}, "values": {"formation_energy_eV_per_atom": -1.41, "energy_above_hull_meV_per_atom": 0, "cohesive_energy_eV_per_atom": 4.89, "band_gap_eV": 0.0, "states_at_fermi_level_per_eV_per_atom": 0.18, "unenhanced_sommerfeld_coefficient_mJ_per_K2_per_mol_of_atoms": 0.44, "density_g_per_cm3": 5.56, "volume_Å3_per_atom": 29.72, "magnetic_order": "none", "dimensions_of_bonding": 3, "is_polar": false, "nearest_neighbours_Å": {"La–Cl": 3.07, "La–Ge": 3.07}, "neighbours": {"La1": "2 Cl at 3.07 Å and 4 Ge at 3.07 Å", "La2": "4 Ge (2 at 3.07 and 2 at 3.08 Å) and 2 Cl at 3.20 Å", "Ge": "6 La (4 at 3.07 and 2 at 3.08 Å) [octahedron]", "Cl": "6 La (2 at 3.07 and 4 at 3.20 Å) [ClLa₆ octahedron, angles 87 to 93°]"}, "lowest_mixture_of_other_formulas": [{"formula": "La4Ge3", "space_group": "I-43d", "share_of_atoms": 0.583, "formation_energy_eV_per_atom": -0.974, "structure_is_by_analogy": true}, {"formula": "La2GeCl2", "space_group": "P-3m1", "share_of_atoms": 0.417, "formation_energy_eV_per_atom": -1.986, "structure_is_by_analogy": true}], "energy_above_that_mixture_meV_per_atom": -15}, "notes_on_the_results": {"notes": ["The relaxed crystal is itself among the listed phases, one from Alexandria.", "No lower state came from starting with parallel spins.", "It has no gap, as the valence and conduction bands overlap, by at least 0.30 eV."]}, "run_times": {"relaxation_and_ground_state": ["The learned potential PET-MAD, first guess at the structure, which DFT may not use (6 atoms): 10 s on 4 vCPUs (AMD EPYC).", "r²SCAN single point, 5 runs (6 atoms): from 6 s (200 k-points, light settings) to 22 s (480 k-points) on 4 vCPUs, summing to 60 s.", "r²SCAN relaxation (6 atoms, 240 k-points, 4 steps): 17 s on 4 vCPUs (Intel Xeon 6975P-C).", "r²SCAN single point with band energies, 4 runs (6 atoms, 243 k-points): from 10 s (bands at 20 k-points) to 35 s (bands at 646 k-points) on 4 vCPUs (Intel Xeon 6975P-C), summing to 80 s.", "Together these used 11 vCPU-minutes."]}}